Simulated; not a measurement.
{"material": "A free film of polar orthorhombic (Pmn2₁) HfO2 with (011) faces, 5 layers of cations thick, at +1.5% biaxial strain, bare", "series": ["A free film of polar orthorhombic (Pmn2₁) HfO2 with (011) faces, 5 layers of cations thick, bare. What changes is the strain.", "A free film of HfO2 with faces that come from the fluorite cube's {111}, 5 layers of cations thick, at +1.5% biaxial strain, bare. What changes is the phase and its face."], "method": "Plane-wave PAW DFT in VASP 6.6.1, with static nuclei and a 600 eV cutoff, on a neutral periodic film of Hf20O40 with 14 Å of vacuum and a dipole correction. It was cut from the crystal's r²SCAN+rVV10 structure (indexed on a cell of 3.406, 5.131 and 3.787 Å at 90.0°, 90.0° and 90.0°), with a face of 6.914 × 7.338 Å at 61.9°. Energies are on a 1×2 k-mesh that is shifted off Γ. Levels are on a 2×2 one with Γ, which can miss a band's edge, and so are HSE06's energies, as differences from r²SCAN+rVV10's. One-shot HSE06 is HSE06's energy and levels on r²SCAN+rVV10's orbitals, without self-consistency. There is no vibrational energy, substrate or electrode. The learned potential PET-MAD, with an electrostatic term of ours, relaxed 591 arrangements of a face on 1 cut between the layers of cations, with the inside held, and then 18 whole films. It also relaxed 3 starts made from the forms that like films take at another thickness or strain, in a smaller cell or in a like compound. This film comes from such a start. With steps from PET-MAD, r²SCAN+rVV10 relaxed 2 structures, and this is the lowest. The others ended +1.73 eV from it. No larger cell was searched, and no other phase unless this film or a like one fell into it. Every atom was free, with no symmetry. The other functionals' values are single points on that structure and on its crystal's. By our own marks, a film keeps its phase if at most a twentieth of its middle layers' bonds break, as few are new, and as vectors they lie within 0.35 Å of the crystal's on average. A bond that moves by over 1.2 Å counts as broken. Though it passes these marks, we count 1 of its relaxed structures as having left the phase, since the symmetry, within 0.2 Å and apart from any hydrogen, forbids a polarisation along the crystal's.", "known_errors": ["r²SCAN+rVV10's bare surface energies, as means over Wulff shapes, against 17 measured on oxides, nearly all by calorimetry on powders: 28% off on average (our mark is 25%), and 7 are too large in size; the changes between them are 79% off (mark 50%), and 37 of 49 go the right way. This missed our marks. The measurements disagree too: monoclinic ZrO2 has 3.45 J/m² by its heat of solution (Radha et al., 2009), and 1.93 by that of adsorbing water (Drazin and Castro, 2015).", "r²SCAN+rVV10's shifts of the outer atoms, against 18 from diffraction on TiO2, Al2O3, MgO and ZnO: 64% off on average (our mark is 40%), and 12 are too large in size; 16 of 18 have the right sign. This missed our marks.", "The crystals' ionisation energies in HSE06, one-shot or self-consistent, against 9 from photoemission on oxides and GaN: 7% off on average (our mark is 10%), and 3 are too large in size; the changes between them are 71% off (mark 50%), and 24 of 27 go the right way. This missed our marks.", "A search with twice the effort, from another seed, found a lower form, by over 0.02 J/m², in 0 of 40 bare films that keep their phase. The largest gain was 0.00 J/m², or 0% of their mean surface energy.", "The records give the forms so found, but a film with no such start may have missed as much.", "In PBEsol, Quantum ESPRESSO's energies for each area differ from VASP's by 1.1% on average, in 82 of our bare films.", "On average over the 348 of our bare HfO2 films that had both, one-shot HSE06 differs from self-consistent HSE06 by 0.3% in the energy for each area, +0.05 eV (+0.6%) in the ionisation energy and +0.13 eV (+2.5%) in the gap.", "Another code, our DFT code, with its own PAW files, puts the polar, antipolar and tetragonal crystals' r²SCAN+rVV10 energies over the monoclinic's within 2.1 meV per cation of VASP's, and within 3.5%."], "doubts": ["Some of these results are doubtful; see the notes after them."], "thickness_at_the_crystal's_density_nm": 1.5, "r²SCAN+rVV10_phase": "Of the 50 bonds that its middle has as cut, it has broken 8, and it has made 3 new. As vectors they lie 0.71 Å from the crystal's. The coordination there is 6.6. So it has left its phase, as it was cut. Of the compound's crystals that we calculated, each turned and strained to fit, the nearest to its middle is monoclinic (P2₁/c), with the atoms a root-mean-square 0.08 Å off, and the next is non-polar orthorhombic (Pbcn), at 0.37 Å.", "energies": {"about": "The film's energy over that of its crystal under the same strain, for the area of its two faces, so it's their mean.", "excess_energy_J_per_m2": {"r²SCAN+rVV10": 1.267, "r²SCAN": 0.973, "PBEsol": 0.929, "LDA": 1.208, "one-shot HSE06": 0.803, "spread_as_percent_of_the_main_value": 37}, "the_compound's_usual_phase": "monoclinic (P2₁/c)", "the_film's_energy_over_that_phase's_crystal_meV_per_cation": {"r²SCAN+rVV10": 479.0, "r²SCAN": 407.1, "PBEsol": 389.9, "LDA": 469.6, "one-shot HSE06": 372.3}, "its_own_crystal's_part_of_that_meV_per_cation": {"r²SCAN+rVV10": 125.2, "r²SCAN": 135.4, "PBEsol": 130.4, "LDA": 132.2, "one-shot HSE06": 148.0}}, "r²SCAN+rVV10_stress": {"about": "The film's stress beyond its crystal's, as the mean of its two faces. It's positive where a face would shrink, and x is along the cell's first axis.", "excess_stress_N_per_m": {"xx": 8.2, "yy": -0.35, "xy": 2.34}, "the_crystal's_own_GPa": {"xx": 3.6, "yy": 5.55, "xy": 0.0}}, "r²SCAN+rVV10_polarisation": {"the_crystal's_bound_charge_by_formal_charges": "1.18 e on each face of the cell (42 μC/cm²), positive on the top"}, "levels_eV": {"the_top's_vacuum_over_the_bottom's": {"r²SCAN+rVV10": 0.0, "r²SCAN": 0.0, "PBEsol": 0.0, "LDA": 0.0}, "about_the_edges": "Against the vacuum beside each face. The film's own edges are its last filled and first empty levels, wherever in the film they lie.", "the_film's_own_edges": {"r²SCAN+rVV10": {"top": {"ionisation_energy": 6.71, "electron_affinity": 2.43}, "bottom": {"ionisation_energy": 6.71, "electron_affinity": 2.43}, "gap": 4.28}, "one-shot HSE06": {"top": {"ionisation_energy": 7.45, "electron_affinity": 1.95}, "bottom": {"ionisation_energy": 7.45, "electron_affinity": 1.95}, "gap": 5.5}}}, "r²SCAN+rVV10_structure": {"about": "Coordinations are Hoppe's effective ones, with their weighted bond lengths. An anion's charge is Bader's, with its hydrogens'. A face's anions are those down to 1.2 Å under its outer layer of cations.", "space_group_within_0.05_A": "P-1", "its_cut_leaves_two_like_faces": false, "the_crystal": {"coordination": 6.5, "bond_A": 2.131, "bader_charge_e": 2.66, "anions": ["4 O on 3 cations at 2.10 Å, -1.32 e", "4 O on 4 cations at 2.20 Å, -1.34 e"]}, "layers_of_cations_from_the_top": {"coordination": [5.7, 6.6, 6.6, 6.6, 5.7], "bond_A": [2.115, 2.13, 2.129, 2.13, 2.115], "bader_charge_e": [2.63, 2.67, 2.66, 2.67, 2.63]}, "spacings_between_them_A": [3.125, 3.112, 3.112, 3.125], "their_changes_from_the_crystal's_percent": [4.2, 3.8, 3.8, 4.2], "each_face's_anions_and_any_foreign_ones_inside": {"top": ["1 O on 2 cations at 1.98 Å, -1.22 e", "4 O on 3 cations at 2.15 Å, -1.34 e", "2 O on 4 cations at 2.20 Å, -1.35 e"], "bottom": ["1 O on 2 cations at 1.98 Å, -1.22 e", "4 O on 3 cations at 2.15 Å, -1.34 e", "2 O on 4 cations at 2.20 Å, -1.35 e"]}, "cell_A": [[6.914, 0.0, 0.0], [3.457, 6.473, 0.0], [0.0, 0.0, 28.9]], "fractional_positions": {"O": "0.3012 0.0198 0.7577; 0.6845 0.1481 0.7421; 0.2219 0.6566 0.7387; 0.9185 0.3195 0.7230; 0.6576 0.6869 0.7200; 0.3251 0.3305 0.6908; 0.8842 0.8531 0.6850; 0.2489 0.9681 0.6728; 0.6099 0.4073 0.6505; 0.9770 0.5131 0.6376; 0.5367 0.0310 0.6309; 0.2173 0.6773 0.6118; 0.9455 0.0596 0.6028; 0.6231 0.7029 0.5842; 0.1826 0.2273 0.5790; 0.5561 0.3355 0.5663; 0.9090 0.7688 0.5420; 0.2762 0.8841 0.5285; 0.8402 0.4016 0.5231; 0.5151 0.0494 0.5043; 0.2460 0.4274 0.4957; 0.9208 0.0753 0.4769; 0.4848 0.5928 0.4715; 0.8521 0.7080 0.4580; 0.2050 0.1414 0.4337; 0.5785 0.2496 0.4210; 0.1380 0.7740 0.4158; 0.8156 0.4173 0.3972; 0.5439 0.7996 0.3882; 0.2244 0.4459 0.3691; 0.7841 0.9638 0.3624; 0.1511 0.0696 0.3495; 0.5121 0.5089 0.3272; 0.8768 0.6239 0.3150; 0.4360 0.1464 0.3092; 0.1035 0.7901 0.2800; 0.8425 0.1575 0.2770; 0.5391 0.8203 0.2613; 0.0766 0.3289 0.2579; 0.4598 0.4571 0.2423", "Hf": "0.0578 0.9961 0.7269; 0.5660 0.4458 0.7180; 0.5139 0.0034 0.7098; 0.0038 0.5507 0.7085; 0.3438 0.3637 0.6188; 0.8612 0.8271 0.6115; 0.2986 0.9149 0.6044; 0.8226 0.3699 0.5960; 0.6420 0.7376 0.5109; 0.1649 0.1904 0.5027; 0.5962 0.2864 0.4973; 0.1191 0.7392 0.4891; 0.9385 0.1070 0.4040; 0.4626 0.5620 0.3956; 0.9000 0.6498 0.3885; 0.4172 0.1132 0.3812; 0.7572 0.9263 0.2915; 0.2472 0.4735 0.2902; 0.1950 0.0312 0.2820; 0.7032 0.4808 0.2731"}}, "notes_on_the_results": {"doubts": ["This film has left the phase that it was cut from, so its values are those of the lowest form that was found, and its energy for each area isn't that phase's surface energy. "]}, "run_times": ["a crystal's r²SCAN+rVV10 relaxation in VASP, with steps from PET-MAD, 7 runs (12 atoms): 264 to 618 s each on 8 vCPUs (AMD EPYC, Intel Xeon).", "a search of the faces with the learned potential PET-MAD, 2 runs (60 atoms): 230 to 572 s each on 16 vCPUs (Intel Xeon).", "a film's r²SCAN+rVV10 relaxation in VASP, with steps from PET-MAD, 2 runs (60 atoms): 513 to 1,348 s each on 16 vCPUs (AMD EPYC, Intel Xeon).", "relaxations with the learned potential PET-MAD (60 atoms): 51 s on 8 vCPUs (Intel Xeon).", "a film's single points in VASP, in r²SCAN+rVV10, r²SCAN, PBEsol and the LDA, with Bader's charges by critic2 (60 atoms): 927 s on 16 vCPUs (AMD EPYC).", "a film's one-shot HSE06 single point in VASP, after one in r²SCAN+rVV10 (60 atoms): 2,413 s on 16 vCPUs (Intel Xeon).", "a crystal's single points in VASP, in r²SCAN+rVV10, r²SCAN, PBEsol and the LDA, with Bader's charges by critic2, 3 runs (12 atoms): 158 to 302 s each on 8 vCPUs (AMD EPYC, Intel Xeon).", "a crystal's one-shot HSE06 single point in VASP, after one in r²SCAN+rVV10, 4 runs (12 atoms): 135 to 186 s each on 8 vCPUs (AMD EPYC, Intel Xeon).", "a crystal's r²SCAN+rVV10 relaxation in VASP, with steps from PET-MAD, 3 runs (12 to 24 atoms): 415 to 482 s each on 16 vCPUs (AMD EPYC).", "a crystal's single points in VASP, in r²SCAN+rVV10, r²SCAN, PBEsol and the LDA, with Bader's charges by critic2 (12 atoms): 176 s on 16 vCPUs (AMD EPYC)."]}